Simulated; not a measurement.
{"formula": "Rb2PuS3", "space_group": "C2/m", "property": "refractive index and optical absorption", "method": {"name": "r²SCAN+rVV10 by independent particles, moved to HSE06's gap, without excitons, local fields, phonons or spin–orbit coupling", "program": "dft", "known_error": "We have no test on magnets, and in our tests on 54 other crystals with direct gaps over 1.2 eV, it missed the refractive index measured below the gap by 3% on average."}, "notes": ["Spin–orbit coupling, which is left out, splits a partly filled f shell, and may change the gap and this spectrum markedly.", "The onsets share the error of HSE06's gap. We have no test on such magnets, and in our tests on four magnetic dioxides of actinides HSE06 missed the measured gap by 0.3 eV on average.", "The remaining notes are on the crystal's structure and ground state.", "A partly filled 5f shell has several states in r²SCAN, and a calculation can end in one that is up to 0.1 eV per atom above the lowest, with another gap and another ranking of the magnetic orders.", "r²SCAN puts the filled 5f levels of plutonium too high and the empty ones too low, so the real gap may be much wider than r²SCAN's.", "With spin–orbit coupling a gap in r²SCAN+rVV10 is usually too narrow, so it needn't be nearer the real one than the gap without.", "r²SCAN+rVV10 can choose the wrong magnetic order, or give one to a crystal that really has none."], "caution": "Some of these results are doubtful; see the notes after them.", "structure": {"cell": {"a": 7.323, "b": 12.767, "c": 7.966, "beta": 108.41}, "sites": [["Rb", "2a", 0, 0, 0], ["Rb", "2d", 0, 0.5, 0.5], ["Rb", "4g", 0, 0.3499, 0], ["Pu", "4h", 0, 0.1679, 0.5], ["S", "4i", 0.1827, 0, 0.6931], ["S", "8j", 0.2398, 0.1929, 0.2998]], "relaxed_in": "r²SCAN+rVV10", "starting_structure": "a calculated one from the Alexandria database"}, "values": {"refractive_index_at_long_wavelengths": 2.28, "electronic_permittivity": 5.21, "refractive_index_at_589_nm": 2.35, "refractive_index_at_589_nm_by_polarisation": {"along b": 2.22, "nearly perpendicular to the ab plane": 2.22, "at 6° from a": 2.67}, "birefringence_at_long_wavelengths": 0.286, "birefringence_at_589_nm": 0.447, "abbe_number": null, "onset_of_direct_absorption_at_1_per_μm_eV": 1.74, "onset_above_band_gap_eV": 0.13, "onset_of_direct_absorption_at_10_per_μm_eV": 1.9, "direct_absorption_at_589_nm_per_μm": 10, "efficiency_of_an_ideal_solar_cell_0.5_μm_thick_by_direct_absorption_percent": 25.7}, "ground_state": {"method": "r²SCAN+rVV10", "program": "dft", "energy_above_hull_meV_per_atom": 0, "magnetic_order": "ferromagnetic", "kind_of_order_is_decided_in_this_method": false}, "notes_on_the_results": {"notes": ["Every transition is moved up by 1.02 eV, which makes the least direct gap 1.72 eV, as in HSE06. The band gap in HSE06 is 1.61 eV, and without phonons nothing is absorbed between the two.", "The transition across r²SCAN+rVV10's least direct gap, at Γ, is forbidden or nearly so: its Kane energy 2|p|²/m is under 0.01 eV. No transition at that point up to 3.0 eV higher has a mean Kane energy of 1 eV.", "Some polarisation reaches 1 per μm at 1.72 eV, and at 2.01 eV all of them do, a spread of 0.29 eV. The first polarisation lies along b and the last nearly perpendicular to the ab plane, 90° apart.", "Up to 9 eV, the mean ε₂, smoothed by 0.1 eV, has peaks of 2.9 at 2.5 eV, 4.4 at 4.9 eV and 3.9 at 6.2 eV.", "Light of 589 nm lies above the direct gap, so the index there is the real part of a complex one, which we haven't tested and which can change fast with the wavelength. The mean index doesn't rise from 656 nm to 486, where it is 2.93 and 2.19, so it has no Abbe number.", "Sunlight (AM1.5G) offers 25.1 mA/cm² above the band gap of 1.61 eV, of which a film 500 nm thick on a mirror, with no reflection at its front, absorbs 21.4 by direct transitions. With only the radiative loss of a perfect absorber with that gap, a film's efficiency would be 25.7%. That is as uncertain as the absorption near the edge.", "The shift exceeds the gap that it corrects, so the strength of the absorption near the edge is uncertain. Where that absorption is strong, the index is uncertain too, even at long wavelengths. In a magnet one shift for all transitions is crude, and those within an ion's own shell, which colour many such crystals, are missing. With Pu, spin–orbit coupling could lower the edge by anything from almost nothing to about 1.2 eV, and no value from this spectrum is corrected for that. If p, d or f levels of Pu form a band edge, spin–orbit coupling mixes them, which can brighten a weak or forbidden transition, though not one that parity forbids, and can shrink the spread between polarisations. r²SCAN+rVV10 misplaces the f levels of Pu, so the transitions from or to them are unreliable.", "The remaining notes are on the crystal's structure and ground state.", "The ground state's moments on plutonium are the spins alone, without the orbital moments that spin–orbit coupling brings. The real moments on plutonium, and their order, may be quite different, or they may vanish.", "The magnetic order is undecided, since the lowest states are too close to rank with confidence."]}, "run_times": {"this_property": ["HSE06 single point with band energies, 2 runs (12 atoms, 3×3×3 k-mesh, bands at 7 k-points, spin-polarised): 9.3 to 12 min each on 16 vCPUs.", "PBEsol+U single point, 2 runs (12 atoms, 8 k-points, spin-polarised): 13 to 90 s each on 4 vCPUs (Intel Xeon).", "PBEsol+U search for the lowest filling of the orbitals (12 atoms, 8 k-points, spin-polarised, light settings): 3.8 min on 4 vCPUs (Intel Xeon).", "r²SCAN+rVV10 single point with independent-particle optics, 2 runs (12 atoms, 120 k-points, spin-polarised): 57 s (1 k-point for the optics, 44 empty bands) and 7.5 min (87 empty bands, k·p interpolation between the k-points) on 16 vCPUs (AMD EPYC).", "Together these used 8.4 vCPU-hours."]}}